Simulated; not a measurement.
{"formula": "Ca3CuIn3Sn2", "space_group": "P-62m", "property": "Mössbauer parameters", "of": {"nucleus": "119Sn"}, "method": {"name": "r²SCAN", "program": "dft", "known_error": "In our tests its isomer shifts missed 27 measured ones by 0.12 mm/s on average, and its splittings were typically a quarter off, and too large for tin(II)."}, "notes": ["The parameters are for atoms at rest. Velocities are for the γ ray of 23.87 keV. The splitting has the sign of eQVzz, for the excited level's tabulated quadrupole moment Q of −132 mb (Stone, IAEA, INDC(NDS)-0833, 2021).", "The isomer shift is against CaSnO₃ or SnO₂, from the density at the nucleus by a straight line that is fitted to the measured shifts of 27 sites. How well it ranks similar crystals hasn't been tested.", "Spin–orbit coupling is left out, which can move the gradients at and beside In and Sn. In our tests it moved some heavy elements' by next to nothing, and Bi's in Bi₂Se₃ by over half."], "values": {"sites": {"Sn": {"isomer_shift_mm_per_s": 2.01, "quadrupole_splitting_mm_per_s": 1.87, "Vzz_1e21_V_per_m2": -22.6, "asymmetry": 0, "Vzz_axis": "along c"}}}, "structure": {"cell": {"a": 7.631, "c": 4.521}, "sites": [["Ca", "3f", 0.4046, 0, 0], ["Cu", "1a", 0, 0, 0], ["In", "3g", 0.7667, 0, 0.5], ["Sn", "2d", "1/3", "2/3", 0.5]], "relaxed_in": "r²SCAN", "starting_structure": "a guess, made by putting other elements into a known structure and scaling its cell"}, "ground_state": {"method": "r²SCAN", "program": "dft", "energy_above_hull_meV_per_atom": 24, "magnetic_order": "none"}, "notes_on_the_results": {"notes": ["By Löwdin's projections, Sn's valence shell holds 1.35 s and 3.12 p electrons, of which the p orbital along the axis of Vzz holds 1.27 electrons, and the two across it 0.92 each on average. These counts move charge from anions to cations, so they compare only between sites with like neighbours, and to about 0.03 electron. In our tests such counts followed large changes of a gradient, but not always those of about 10%. In a few test crystals an s electron was worth about +3.6 mm/s of shift, and a p electron −0.4."]}, "run_times": {"this_property": ["r²SCAN single point with electric field gradients (9 atoms, 2,178 k-points): 23 s on 16 vCPUs (AMD EPYC).", "r²SCAN single point with electric field gradients (9 atoms, 1,134 k-points): 50 s on 4 vCPUs (Intel Xeon).", "r²SCAN single point (9 atoms, 539 k-points): 31 s on 4 vCPUs (Intel Xeon).", "Together these used 12 vCPU-minutes."]}}